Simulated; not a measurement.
{"formula": "SnV2O6", "space_group": "C2/m", "property": "magnetic ordering temperature, exchange couplings and magnons", "method": {"name": "r²SCAN linear response, with a classical Monte Carlo", "program": "The DFT code and UppASD 6.0.2"}, "notes": ["These values belong to the calculated collinear order, which may well not be the real one, and another order would have others.", "The spins are turned slightly, with all the electrons free to relax, and the energy is mapped on E = −Σ J e·e over pairs of unit vectors, so a positive J favours parallel spins.", "The model leaves out anisotropy, which can hold a collinear order against a small gain.", "The Curie–Weiss temperature is much rougher than an ordering temperature, and can have the wrong sign where couplings compete.", "A coupling's neighbours are the number of such pairs that an atom of its first site has, on average.", "The values leave out spin–orbit coupling.", "The remaining notes are on the crystal's structure and ground state.", "Without a U, r²SCAN can turn an insulating oxide or halide with moments into a metal.", "r²SCAN can give a metal moments that are too large, or that the real one lacks, and can choose the wrong order."], "caution": "Some of these results are doubtful; see the notes after them.", "values": {"curie_temperature_K": null, "mean_field_temperature_K": null, "curie_weiss_temperature_K": 561, "model_keeps_the_order": false, "magnon_bandwidth_meV": null, "mean_spins_with_what_they_induce_μB": {"V": 1.0}, "chief_couplings": [{"pair": "V–V", "distance_Å": 2.86, "neighbours": 1, "J_meV": 60.7}, {"pair": "V–V", "distance_Å": 3.18, "neighbours": 2, "J_meV": 5.2}, {"pair": "V–V", "distance_Å": 3.47, "neighbours": 2, "J_meV": 45.2}, {"pair": "V–V", "distance_Å": 4.5, "neighbours": 2, "J_meV": -8.5}, {"pair": "V–V", "distance_Å": 5.01, "neighbours": 2, "J_meV": 1.2}, {"pair": "V–V", "distance_Å": 7.09, "neighbours": 4, "J_meV": 0.8}, {"pair": "V–V", "distance_Å": 7.09, "neighbours": 2, "J_meV": -0.4}]}, "structure": {"cell": {"a": 9.637, "b": 3.471, "c": 6.721, "beta": 116.88}, "sites": [["Sn", "2a", 0, 0, 0], ["V", "4i", 0.1663, 0, 0.6128], ["O", "4i", 0.0211, 0, 0.7076], ["O", "4i", 0.3024, 0, 0.4269], ["O", "4i", 0.3529, 0, 0.8893]], "relaxed_in": "r²SCAN", "starting_structure": "a calculated one from the Alexandria database"}, "ground_state": {"method": "r²SCAN", "program": "dft", "energy_above_hull_meV_per_atom": 88, "magnetic_order": "ferromagnetic", "kind_of_order_is_decided_in_this_method": false}, "notes_on_the_results": {"notes": ["An oxide or a halide without a gap is often a false metal, whose couplings can be far from the real crystal's.", "In this calculation it is a metal.", "All of one atom's couplings add up to: V +145 meV. The model fades them out between 12 and 24 Å, and each sum is of the faded ones, though the chief couplings are given whole.", "Cooled in UppASD, the model ends in another collinear order, 1.0 meV per spin below this order. That gain is 1.4% of the cooled state's energy. In that state the V–V pairs at 5.01 Å that are parallel in this order have a mean cosine of −1.00, and the V–V pairs at 8.14 Å that are parallel in this order have a mean cosine of −1.00.", "In a classical Monte Carlo (UppASD) the cooled state orders at 235 K, against 568 K in mean field. Since that state isn't the collinear order that was calculated, neither of its temperatures is given as a value. In one direction its order has next to no stiffness, since its layers or chains are hardly coupled or since couplings cancel, and a lone layer or chain of such spins never quite orders. So the Monte Carlo's figure is only an estimate: the temperature at which the order spreads across the finite sample that was simulated, or across one of its layers. Whether and where the real crystal orders would depend on its anisotropy and on quantum fluctuations, which are left out.", "The response is on a k-mesh of 864 points, with a smearing of 0.1 eV.", "A metal's distant couplings converge slowly. In our test on 142 metals of up to 16 atoms, by the force theorem, a k-mesh 1.5 times as fine, with the couplings faded out by 36 Å, changed the mean-field temperature by a median 1%. It changed those stiffnesses and magnon speeds that we would give as values by a median 3%, and one in ten by over 14%, and it reversed the order's stability against small turns in 9 of the metals.", "The remaining notes are on the crystal's structure and ground state.", "The magnetic order is undecided, since the lowest states are too close to rank with confidence."]}, "run_times": {"this_property": ["r²SCAN single point (9 atoms, 180 k-points, spin-polarised, light settings): 10 s on 4 vCPUs (AMD EPYC).", "r²SCAN single point with exchange couplings (9 atoms, 864 k-points, spin-polarised): 8.8 min on 8 vCPUs (Intel Xeon).", "UppASD, classical Heisenberg Monte Carlo temperature scan with the model's ground state (2 spins and 1,131 couplings per cell, supercells of some thousands of spins): 8.1 min on 2 vCPUs (AMD EPYC).", "Together these used 87 vCPU-minutes."]}}